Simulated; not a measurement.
{"formula": "Li4MnCr3(PO4)4", "space_group": "Pm", "property": "magnetic ground state among collinear orders", "method": {"name": "r²SCAN+U (U = 1.7 eV on Mn and 1 eV on Cr)", "program": "dft", "known_error": "On oxides and halides with a U in our tests, it told rightly whether a magnet has a net moment or is an antiferromagnet in 158 of 184, missed measured ordered moments by 0.3 μB on average, and gave an order to 10 of 11 that really have none. Its competing phases and elements may have used any of our builds. Put on one zero, their energies agreed within 0.13 meV per atom in nine of ten, but about one magnetic run in fifty ended in another state."}, "notes": ["The moments are spins alone, and a site's is that within a sphere whose radius is about 0.4 of its atom's shortest bond.", "A label such as Cr1 counts that element's sites, in the structure's order.", "In our tests on oxides, the gap in r²SCAN with a U missed measured ones by 0.5 eV on average, and was about as often too wide as too narrow."], "caution": "Some of these results are doubtful; see the notes after them.", "values": {"magnetic_order": "ferrimagnetic", "kind_of_order_is_decided_in_this_method": false, "net_moment_μB_per_formula_unit": 1.0, "magnetisation_T": 0.039, "site_moments_μB": {"Mn": 4.22, "Cr1": -3.14, "Cr2": 3.14, "Cr3": -3.13}, "list_of_orders": [{"order": "the ground state's order (spins opposed in all of the Cr3–Mn pairs at 3.91 Å, all of the Cr1–Cr2 pairs at 3.98 Å, all of the Cr2–Cr3 pairs at 5.36 Å and none of the Cr1–Cr3 pairs at 5.38 Å)", "energy_meV_per_magnetic_atom": -7.0}, {"order": "spins opposed in all of the Cr3–Mn pairs at 3.91 Å, all of the Cr1–Cr2 pairs at 3.98 Å, all of the Cr2–Cr3 pairs at 5.36 Å and all of the Cr1–Cr3 pairs at 5.38 Å", "energy_meV_per_magnetic_atom": -6.9}, {"order": "spins opposed in all of the Cr3–Mn pairs at 3.91 Å, all of the Cr1–Cr2 pairs at 3.98 Å, none of the Cr2–Cr3 pairs at 5.36 Å and none of the Cr1–Cr3 pairs at 5.38 Å", "energy_meV_per_magnetic_atom": -6.8}, {"order": "Cr opposed to Mn (spins opposed in all of the Cr3–Mn pairs at 3.91 Å, none of the Cr1–Cr2 pairs at 3.98 Å, none of the Cr2–Cr3 pairs at 5.36 Å and none of the Cr1–Cr3 pairs at 5.38 Å)", "energy_meV_per_magnetic_atom": -4.2}, {"order": "parallel spins", "energy_meV_per_magnetic_atom": 0}]}, "structure": {"cell": {"a": 4.716, "b": 6.249, "c": 10.14, "beta": 90.75}, "sites": [["Li", "2c", 0, 0.2467, 0], ["Li", "2c", 0.49, 0.2472, 0.5077], ["Mn", "1a", 0.4593, 0, 0.2205], ["Cr", "1a", 0.0524, 0, 0.7177], ["Cr", "1b", 0.5529, 0.5, 0.789], ["Cr", "1b", 0.9365, 0.5, 0.2886], ["P", "1a", 0.5869, 0, 0.9067], ["P", "1a", 0.9108, 0, 0.4135], ["P", "1b", 0.0754, 0.5, 0.5974], ["P", "1b", 0.4073, 0.5, 0.0961], ["O", "1a", 0.2344, 0, 0.4112], ["O", "1a", 0.2606, 0, 0.901], ["O", "1a", 0.7081, 0, 0.0488], ["O", "1a", 0.795, 0, 0.5558], ["O", "1b", 0.1812, 0.5, 0.4532], ["O", "1b", 0.3025, 0.5, 0.9507], ["O", "1b", 0.7327, 0.5, 0.1063], ["O", "1b", 0.7498, 0.5, 0.6048], ["O", "2c", 0.2102, 0.3022, 0.6641], ["O", "2c", 0.2743, 0.3005, 0.1613], ["O", "2c", 0.7144, 0.1981, 0.8383], ["O", "2c", 0.7758, 0.1958, 0.3429]], "relaxed_in": "r²SCAN+U (U = 1.7 eV on Mn and 1 eV on Cr)", "starting_structure": "a calculated one from the Materials Project"}, "ground_state": {"method": "r²SCAN+U", "program": "dft", "energy_above_hull_meV_per_atom": 35}, "notes_on_the_results": {"notes": ["By their coarse meshes of k-points, the list's energies can be several meV off.", "The magnetic order is undecided, since the lowest states are too close to rank with confidence. One of them has opposed spins and no net moment, and the values are for another. Spins are opposed in all of the Cr3–Mn pairs at 3.91 Å and in all of the Cr1–Cr2 pairs at 3.98 Å.", "This is the lowest state found from 35 collinear starts. The list's distances and energies, per Mn or Cr atom, are from rougher runs with fewer k-points, on the structure relaxed from parallel spins. With the full k-points, and relaxed only where that promised a gain, this state lies 7.0 meV per Mn or Cr atom below parallel spins. Relaxing this order promised next to no gain, so its structure is the one to which the parallel start relaxed. The gap depends on the order: in r²SCAN+U and on the same k-points, another state, with opposed spins and no net moment, has a gap that is 0.14 eV wider. The list leaves out further states, from −6.8 up.", "The electrons with a U may settle in several states, and this is the lowest that a search found in this cell."]}}